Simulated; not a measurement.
{"formula": "Y4PdTeSe2", "space_group": "P2/m", "property": "optical response and colour of a metal", "method": {"name": "r²SCAN+rVV10", "program": "dft", "known_error": "In our tests on 21 metals, its reflectance near 633 nm missed the measured one by 4 percentage points in the median, but by 19 to 28 in copper, TiN and AuAl₂, and in an earlier test by 38 in VN."}, "notes": ["The spectrum is that of independent particles, without local fields or spin–orbit coupling. The free electrons' damping isn't calculated, but taken as 0.1 eV. The transitions between bands are smeared by 0.1 eV, and their lifetimes, which would smooth peaks and dips, are left out.", "A reflectance is a flat surface's at normal incidence, and the colour is that of its mirror reflection in daylight. They and ε are means over polarisations. The film is free-standing and has that mean ε, and the sunlight is AM1.5G. The sphere is far smaller than the wavelength, and a value for a range is a mean over photon energy. The dip is the lowest clear local minimum from 390 to 750 nm, and its place is only rough.", "The lowest plasmon is taken as the first energy at which ε₁ rises through zero with an ε₂ under 2, or under 5 if that zero is sharp. The strongest peak of energy loss can lie far higher. Over 8 eV ε₁ often grazes zero, so the plasmon can be many eV wide, and another zero could have counted. Its energy hasn't been tested against measurement."], "structure": {"cell": {"a": 7.234, "b": 4.064, "c": 7.26, "beta": 108.87}, "sites": [["Y", "2m", 0.2322, 0, 0.7365], ["Y", "2n", 0.2284, 0.5, 0.2413], ["Pd", "1a", 0, 0, 0], ["Te", "1e", 0.5, 0.5, 0], ["Se", "1f", 0, 0.5, 0.5], ["Se", "1g", 0.5, 0, 0.5]], "relaxed_in": "r²SCAN+rVV10", "starting_structure": "a calculated one from the Alexandria database"}, "values": {"unscreened_plasma_energy_of_free_electrons_eV": 3.0, "least_unscreened_plasma_energy_over_polarisations_eV": 2.45, "polarisation_of_plasmon_and_onset": "in the direction in which the crystal conducts best", "lowest_plasmon_eV": 15.2, "interband_onset_eV": null, "reflectance_percent": {"450 nm": 30, "550 nm": 28, "633 nm": 33, "650 nm": 34}, "permittivity_at_633_nm": {"ε1": 1.7, "ε2": 7.0}, "dip_in_reflectance": {"wavelength_nm": 410, "reflectance_percent": 24}, "interband_ε2": {"0.5 eV": 38, "0.75 eV": 29, "1 eV": 21, "1.25 eV": 12, "1.5 eV": 8.8, "2 eV": 6.9, "3 eV": 5.1, "5 eV": 7.8}, "colour_CIELAB": {"L*": 61, "a*": 4, "b*": -1, "C*": 4}, "sunlight_absorbed_by_an_opaque_piece_percent": 55, "daylight_through_a_10_nm_film_percent": 53, "width_of_hyperbolic_range_eV": 0.0, "absorption_of_a_small_sphere_in_water_um2_per_um3": {"400 to 700 nm": 21, "700 to 1350 nm": 13}, "mean_interband_ε2_from_800_to_2500_nm": 21}, "ground_state": {"method": "r²SCAN+rVV10", "program": "dft", "energy_above_hull_meV_per_atom": 74, "magnetic_order": "none"}, "notes_on_the_results": {"notes": ["The free electrons' plasma energy is 3.00 eV (3.4 at 46° from a, 3.0 along b and 2.5 at 27° from c). The plasmon is given for light polarised in the direction in which the crystal conducts best. That polarisation's ε₁ first rises through zero at 1.70 eV, but with an ε₂ of 6.3 that is too damped to count as a plasmon. The lowest zero that is sharp, or has little loss, is the plasmon at 15.20 eV.", "Up to 8 eV, the mean ε₂ of the transitions between bands has a local peak of 8.8 at 5.4 eV. For light polarised in the direction in which the crystal conducts best, the ε₂ of the transitions between bands is already over 1 at 0.3 eV, the lowest energy that is looked at, so no onset is given. A clear window, in which it stays under 1 just above the plasmon, is looked for only where the plasmon lies under 5 eV.", "At 633 nm, by axis, ε is −0.14 + 4.8i along b, 1.9 + 7.4i at 48° from a and 3.4 + 8.9i at 29° from c. Depending on the polarisation, the reflectance runs from 31 to 36%, a contrast of 5 points.", "Between 0.5 and 5 eV, a small sphere of it in water absorbs with its most prominent peak at 1.76 eV, where its cross-section for each volume is 23 μm² per μm³ and ε is −2.9 + 5.4i for the polarisation that absorbs most. By 5 eV that cross-section has risen further, to 38. The sphere's plasmon needs ε₁ near −3.5 and a small ε₂.", "From 6.02 eV to 6.62 eV, ε₁ is negative for one polarisation and positive for another, and that is the widest of several such stretches. But to count as hyperbolic it has to be larger in size than ε₂ in both, and no such range is 0.05 eV wide. Within that stretch it comes nearest at 6.39 eV, where ε is −0.77 + 7.1i along b and 0.86 + 7.6i at 34° from a."]}, "run_times": {"this_property": ["r²SCAN+rVV10 single point with independent-particle optics (8 atoms, 300 k-points, 150-point k-mesh for the optics, 138 bands, k·p interpolation between the k-points): 25 s on 16 vCPUs (AMD EPYC)."]}}